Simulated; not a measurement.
{"formula": "GdCoSi3", "space_group": "I4mm", "property": "optical response and colour of a metal", "method": {"name": "r²SCAN", "program": "dft", "known_error": "In our tests on 21 metals, its reflectance near 633 nm missed the measured one by 4 percentage points in the median, but by 19 to 28 in copper, TiN and AuAl₂, and in an earlier test by 38 in VN."}, "notes": ["The spectrum is that of independent particles, without local fields or spin–orbit coupling. The free electrons' damping isn't calculated, but taken as 0.1 eV. The transitions between bands are smeared by 0.1 eV, and their lifetimes, which would smooth peaks and dips, are left out.", "A reflectance is a flat surface's at normal incidence, and the colour is that of its mirror reflection in daylight. They and ε are means over polarisations. The film is free-standing and has that mean ε, and the sunlight is AM1.5G. The sphere is far smaller than the wavelength, and a value for a range is a mean over photon energy.", "These are the figures of the magnetic order that is given, and can change much with that order. The plasma energy and colour can be far off if the moments are false. r²SCAN misplaces the f levels of Gd, so the transitions from or to them are unreliable.", "The lowest plasmon is taken as the first energy at which ε₁ rises through zero with an ε₂ under 2, or under 5 if that zero is sharp. The strongest peak of energy loss can lie far higher. Over 8 eV ε₁ often grazes zero, so the plasmon can be many eV wide, and another zero could have counted. Its energy hasn't been tested against measurement.", "The remaining notes are on the crystal's structure and ground state.", "r²SCAN can choose the wrong magnetic order in a metal."], "values": {"unscreened_plasma_energy_of_free_electrons_eV": 3.48, "least_unscreened_plasma_energy_over_polarisations_eV": 2.68, "polarisation_of_plasmon_and_onset": "across c", "lowest_plasmon_eV": 17.67, "interband_onset_eV": null, "reflectance_percent": {"450 nm": 53, "550 nm": 54, "633 nm": 56, "650 nm": 57}, "permittivity_at_633_nm": {"ε1": 0.78, "ε2": 24}, "interband_ε2": {"0.5 eV": 40, "0.75 eV": 34, "1 eV": 24, "1.25 eV": 28, "1.5 eV": 37, "2 eV": 23, "3 eV": 16, "5 eV": 12}, "colour_CIELAB": {"L*": 79, "a*": -1, "b*": 1, "C*": 1}, "sunlight_absorbed_by_an_opaque_piece_percent": 43, "daylight_through_a_10_nm_film_percent": 19, "width_of_hyperbolic_range_eV": 0.0, "absorption_of_a_small_sphere_in_water_um2_per_um3": {"400 to 700 nm": 12, "700 to 1350 nm": 3.9}, "mean_interband_ε2_from_800_to_2500_nm": 31}, "structure": {"cell": {"a": 4.053, "c": 9.51}, "sites": [["Gd", "2a", 0, 0, 0], ["Co", "2a", 0, 0, 0.3428], ["Si", "2a", 0, 0, 0.5749], ["Si", "4b", 0, 0.5, 0.2419]], "relaxed_in": "r²SCAN", "starting_structure": "a calculated one from the Materials Project"}, "ground_state": {"method": "r²SCAN", "program": "dft", "energy_above_hull_meV_per_atom": 0, "magnetic_order": "antiferromagnetic"}, "notes_on_the_results": {"notes": ["The free electrons' plasma energy is 3.48 eV (3.8 across c and 2.7 along c). The plasmon is given for light polarised across c, where the crystal conducts best. That polarisation's ε₁ first rises through zero at 0.89 eV, but with an ε₂ of 29 that is too damped to count as a plasmon. The lowest zero that is sharp, or has little loss, is the plasmon at 17.67 eV.", "Up to 8 eV, the mean ε₂ of the transitions between bands has a local peak of 37 at 1.5 eV. For light polarised across c, the ε₂ of the transitions between bands is already over 1 at 0.3 eV, the lowest energy that is looked at, so no onset is given. A clear window, in which it stays under 1 just above the plasmon, is looked for only where the plasmon lies under 5 eV.", "At 633 nm, by axis, ε is −2.0 + 27i across c and 6.4 + 18i along c. Depending on the polarisation, it reflects 60% across c and 48% along c, a contrast of 12 points.", "The absorption of a small sphere of it in water has no strong, clear peak between 0.5 and 5 eV, but rises to 48 μm² per μm³ by 5 eV. The sphere's plasmon needs ε₁ near −3.5 and a small ε₂.", "From 2.37 eV to 3.34 eV, ε₁ is negative for one polarisation and positive for another, and that is the widest of several such stretches. But to count as hyperbolic it has to be larger in size than ε₂ in both, and no such range is 0.05 eV wide. Within that stretch it comes nearest at 2.64 eV, where ε is −4.0 + 20i across c and 4.2 + 20i along c."]}, "run_times": {"this_property": ["r²SCAN single point with independent-particle optics (10 atoms, 576 k-points, 82 empty bands, spin-polarised): 13 min on 16 vCPUs (AMD EPYC)."]}}